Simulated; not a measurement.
{"formula": "Nb6InSb", "space_group": "Pm-3", "property": "orbital make-up of the electronic states", "method": {"name": "r²SCAN, with Löwdin's projections of the states", "program": "our DFT code", "known_error": "In our tests on 61 crystals, our DFT code and VASP agreed within 0.05 eV on a centre and 1 point on a share nine times in ten, but another choice of orbitals often changes a share by 10 to 60% of itself, and typically moves a centre by 0.1 eV, or by 0.3 for an early metal's d and 0.7 for a metal's p."}, "notes": ["Our DFT code projects the states on free atoms' orbitals, made orthogonal by Löwdin's method, and our own script averages over energy, so counts and shares are approximate.", "A shell's centre is the mean energy of the middle 80% of its filled states, over all its element's atoms, and its marks are the means around their 10% and 90% points. Its count includes its share of the bonds, so a formally empty shell has one too.", "Energies are from the Fermi level, and states are counted down to −17 eV. A shell may have gaps between its marks, so its centre is a mean and needn't be a level. Weight in a distant band can pull a mark far out, and the centre too.", "Densities of states are of both spins, and are converged to about 5%, except beside narrow peaks and in dips. Those at the Fermi level are averaged over about 0.1 eV, so beside a steep edge they take in its tail.", "The rest of the states lies in shells that aren't named, such as most elements' outer s, or in no orbital, as between the atoms. Most metals' empty p shells aren't projected on, so their neighbours' counts and shares take in part of that weight.", "These states are calculated without spin–orbit coupling, which would split In 5p and Sb 5p."], "caution": "The crystal's structure or ground state is in some doubt; see the notes after the results.", "structure": {"cell": {"a": 5.297}, "sites": [["Nb", "6f", 0.254, 0, 0.5], ["In", "1a", 0, 0, 0], ["Sb", "1b", 0.5, 0.5, 0.5]], "relaxed_in": "r²SCAN", "starting_structure": "a calculated one, made by putting other elements into a structure from the Materials Project or the Crystallography Open Database and relaxing it with the learned potential PET-OMat"}, "values": {"filled_shells": {"Nb 4d": {"electrons_per_atom": 4.3, "centre_eV": -1.73, "lower_mark_eV": -4.2, "upper_mark_eV": -0.3}, "In 5s": {"electrons_per_atom": 1.0, "centre_eV": -6.48, "lower_mark_eV": -7.1, "upper_mark_eV": -3.6}, "In 5p": {"electrons_per_atom": 2.4, "centre_eV": -2.42, "lower_mark_eV": -4.4, "upper_mark_eV": -0.6}, "Sb 5s": {"electrons_per_atom": 1.3, "centre_eV": -10.57, "lower_mark_eV": -10.8, "upper_mark_eV": -7.6}, "Sb 5p": {"electrons_per_atom": 3.3, "centre_eV": -4.13, "lower_mark_eV": -5.1, "upper_mark_eV": -1.5}}, "states_at_the_fermi_level_per_eV_per_atom": 1.23, "mean_states_per_eV_per_atom_in_ranges_from_the_fermi_level": {"−1.5 to 0 eV": 1.07, "−0.3 to 0 eV": 1.38, "0 to 0.3 eV": 0.8, "0 to 1.5 eV": 0.51}, "shares_at_the_fermi_level_percent": {"Nb 4d": 84, "In 5p": 5, "Sb 5p": 2, "the rest": 9}, "states_at_the_fermi_level_per_eV_per_atom_of_its_element": {"Nb 4d": 1.37, "In 5s": 0.032, "In 5p": 0.49, "Sb 5s": 0.031, "Sb 5p": 0.19}}, "ground_state": {"method": "r²SCAN", "program": "our DFT code", "energy_above_hull_meV_per_atom": 21, "magnetic_order": "ferromagnetic", "kind_of_order_is_decided_in_this_method": false}, "notes_on_the_results": {"notes": ["Within 1.5 eV of the Fermi level the density of states, per eV and atom and averaged over about 0.1 eV, is highest (1.66) at −0.55 eV. It stays above half of that from −0.72 to +0.13 eV. Within 1.5 eV of the Fermi level it is lowest (0.28) at +0.40 eV.", "The remaining notes are on the crystal's structure and ground state.", "The magnetic order is undecided, since the lowest states are too close to rank with confidence. DFT often gives a metal weak moments that the real one lacks, so this one's may not be real."]}, "run_times": {"this_property": ["Our DFT code, r²SCAN single point with density of states (8 atoms, 7×7×7 k-mesh, 13×13×13 k-mesh for the density of states, spin-polarised): 25 s on 16 vCPUs (AMD EPYC)."]}}